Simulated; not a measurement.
{"material": "monolayer WSe₂ on Rh(110)", "family": "contacts to monolayer semiconductors", "design": {"channel": "WSe2", "contact": "Rh", "face": "(110)"}, "system": "monolayer WSe₂ on Rh(110)", "channel": "WSe₂", "contact": "Rh", "contact_structure": "fcc", "contact_face": "(110)", "method": "One unstrained sheet on a slab of the contact, relaxed in r²SCAN+rVV10 by our DFT code, with 0.1 eV of Gaussian smearing, from a structure that the learned potential PET-MAD had chosen and relaxed. The Fermi level and the electrostatic potential are from r²SCAN+rVV10 single points in our DFT code. The work of separation is from r²SCAN+rVV10 single points on the whole and its two parts, in our DFT code. The free sheet's HSE06 band edges, from our DFT code, with corrections for spin–orbit coupling and the k-mesh from r²SCAN+rVV10 in VASP 6.6.1 (our patched build), are placed by the electrostatic potential at the sheet's innermost atoms. The values are the cells' weighted mean. The sheet can shift the work function even of this contact's underside, so that is taken from a single point on each bare slab, with the contact's atoms left in place, in r²SCAN+rVV10 in our DFT code. The change in the vacuum level is counted from that bare underside too, so it includes any change that the sheet makes by moving the contact's top atoms.", "check_against_measurements": {"summary": "Against published spectra of 18 monolayers on clean conductors (such as those of Bruix et al.), hole barriers were 0.20 eV off (root mean square, and 0.64 at worst), and the change from one channel to another 0.13 eV off, while three monolayer transistors' electron barriers (Xing et al. and Liu et al.) were 0.16 to 0.63 eV under the calculated ones. The change from one contact to another is much less sure: in those spectra it was 0.23 eV off, no better than predicting no change (0.20), and in devices, mostly of thicker flakes that were calculated as one sheet, it was 0.34 eV off against 0.42, a gain that rests on one laboratory's series, with only 5 of 14 large calculated changes measured at half their size or more. One more measured contact gave no result, as its relaxation didn't settle. A later comparison, with one spectrum each of MoSSe, WSSe, PtTe₂, phosphorene, arsenene and PbI₂ (such as that of Sakano et al.), was worse: their hole barriers were 0.38 eV off (0.73 for phosphorene), and a change of channel 0.41 eV, against 0.73 for predicting none. Beyond those, only the dichalcogenides of Mo and W, PtSe₂, InSe and GaSe were compared. The other properties, the metallic compounds and most of the other contacts weren't.", "properties": {"electron barrier": {"bar": "missed, with an error of 0.23 eV in a change of contact in spectra, against 0.20 for predicting no change, though it met the bar in devices and, over all the spectra, for a change of channel", "least_change_taken_as_resolved": "0.45 eV"}, "hole barrier": {"bar": "missed, with an error of 0.23 eV in a change of contact in spectra, against 0.20 for predicting no change, though it met the bar in devices and, over all the spectra, for a change of channel", "least_change_taken_as_resolved": "0.45 eV"}}, "failed": {"a barrier's change between two contacts, against spectra": "an error in a change of 0.23 eV, against a bar of 0.40 and 0.20 for predicting no change, though it beat that against devices"}}, "limits": "This is an ideal, clean and static contact to an undoped sheet, unlike a metal that is evaporated straight onto one. The free sheet's edges are moved rigidly, which leaves out the contact's screening of the gap and the mixing of their states. Barriers read from transistors can be far lower. Only pure Fe, Co and Ni have spin, and no charge density wave is looked for, though a contact's free top layer can relax into one. A thin slab's work function and the change in its vacuum level swing with its thickness, and the sheet can settle differently on each slab. Here the two slabs' changes are 0.17 eV apart (3.7% of the work function).", "caution": "Some of these results are doubtful; see the notes after them.", "definitions": "The electron barrier is the sheet's conduction edge less the Fermi level, and the hole barrier the Fermi level less its valence edge. The spacing is between the two facing planes of atoms. The work of separation parts the two without letting either relax.", "free_sheet": {"structure": "2H", "lattice_A": [3.299, 3.299], "ionisation_energy_eV": 5.229, "electron_affinity_eV": 3.48}, "values": {"electron_barrier_eV": 0.913, "hole_barrier_eV": 0.836, "work_function_of_slab_underside_eV": 4.632, "vacuum_level_change_on_adding_sheet_eV": -0.271, "rigid_work_of_separation_J_per_m2": 1.361, "spacing_between_outer_planes_A": 2.294}, "cells": [{"contact_thickness": "6 planes", "contact_strains": [0.0151, -0.0143], "area_A2": 131.94, "weight": 0.5, "values": {"electron_barrier_eV": 0.875, "hole_barrier_eV": 0.874, "work_function_of_slab_underside_eV": 4.511, "vacuum_level_change_on_adding_sheet_eV": -0.184, "rigid_work_of_separation_J_per_m2": 1.397, "spacing_between_outer_planes_A": 2.309}, "largest_force_eV_per_A": 0.006, "structure_from_learned_potential": {"cell_A": [[-6.598, 0.0, 0.0], [1.649, -19.998, 0.0], [0.0, 0.0, 26.259]], "symbols": ["W", "Se", "Se", "W", "Se", "Se", "W", "Se", "Se", "W", "Se", "Se", "W", "Se", "Se", "W", "Se", "Se", "W", "Se", "Se", "W", "Se", "Se", "W", "Se", "Se", "W", "Se", "Se", "W", "Se", "Se", "W", "Se", "Se", "W", "Se", "Se", "W", "Se", "Se", "Rh", "Rh", "Rh", "Rh", "Rh", "Rh", "Rh", "Rh", "Rh", "Rh", "Rh", "Rh", "Rh", "Rh", "Rh", "Rh", "Rh", "Rh", "Rh", "Rh", "Rh", "Rh", "Rh", "Rh", "Rh", "Rh", "Rh", "Rh", "Rh", "Rh", "Rh", "Rh", "Rh", "Rh", "Rh", "Rh", "Rh", "Rh", "Rh", "Rh", "Rh", "Rh", "Rh", "Rh", "Rh", "Rh", "Rh", "Rh", "Rh", "Rh", "Rh", "Rh", "Rh", "Rh", "Rh", "Rh", "Rh", "Rh", "Rh", "Rh", "Rh", "Rh", "Rh", "Rh", "Rh", "Rh", "Rh", "Rh", "Rh", "Rh", "Rh", "Rh", "Rh", "Rh", "Rh", "Rh", "Rh", "Rh"], "positions_A": [[-7.188, -35.304, 17.454], [-7.22, -33.425, 19.152], [-7.23, -33.341, 15.823], [-8.898, -32.458, 17.515], [-8.868, -30.584, 19.22], [-8.9, -30.536, 15.883], [-3.888, -35.322, 17.474], [-3.932, -33.439, 19.167], [-3.967, -33.408, 15.811], [-5.574, -32.433, 17.509], [-5.57, -30.573, 19.22], [-5.565, -30.481, 15.857], [-7.216, -29.608, 17.554], [-7.181, -27.717, 19.242], [-7.194, -27.694, 15.923], [-8.834, -26.759, 17.588], [-8.788, -24.849, 19.244], [-8.81, -24.909, 15.86], [-3.916, -29.595, 17.573], [-3.886, -27.712, 19.259], [-3.892, -27.694, 15.884], [-5.514, -26.763, 17.571], [-5.486, -24.846, 19.224], [-5.478, -24.875, 15.902], [-7.142, -23.93, 17.546], [-7.103, -21.996, 19.182], [-7.1, -22.068, 15.839], [-8.743, -21.065, 17.496], [-8.77, -19.132, 19.132], [-8.752, -19.172, 15.785], [-3.813, -23.921, 17.544], [-3.803, -21.986, 19.179], [-3.776, -22.042, 15.837], [-5.45, -21.074, 17.489], [-5.466, -19.134, 19.123], [-5.443, -19.187, 15.8], [-7.132, -18.193, 17.456], [-7.179, -16.284, 19.121], [-7.175, -16.271, 15.792], [-3.821, -18.188, 17.45], [-3.866, -16.281, 19.118], [-3.846, -16.272, 15.757], [-0.57, -18.471, 13.544], [-0.275, -13.83, 13.529], [-2.681, -16.923, 13.501], [-0.239, -9.293, 13.557], [-2.488, -12.374, 13.517], [-4.79, -15.406, 13.507], [-0.181, -4.625, 13.507], [-2.392, -7.699, 13.504], [-4.611, -10.772, 13.517], [-0.044, 0.047, 13.493], [-2.315, -3.007, 13.53], [-4.561, -6.124, 13.565], [-4.552, -1.561, 13.534], [-4.902, -17.688, 12.233], [-4.733, -13.081, 12.221], [-0.443, -16.153, 12.22], [-4.622, -8.455, 12.242], [-0.287, -11.54, 12.233], [-2.572, -14.619, 12.234], [-4.521, -3.847, 12.238], [-0.183, -6.936, 12.248], [-2.454, -10.014, 12.241], [-2.746, -19.231, 12.218], [-0.088, -2.3, 12.227], [-2.358, -5.373, 12.242], [-2.252, -0.762, 12.233], [-2.664, -16.921, 10.936], [-2.538, -12.306, 10.936], [-4.821, -15.383, 10.936], [-2.411, -7.691, 10.936], [-4.694, -10.768, 10.936], [-0.381, -13.845, 10.936], [-2.284, -3.077, 10.936], [-4.568, -6.153, 10.936], [-0.254, -9.23, 10.936], [-0.507, -18.459, 10.936], [-4.441, -1.538, 10.936], [-0.127, -4.615, 10.936], [-6.598, 0.0, 10.936], [-0.444, -16.152, 9.551], [-0.317, -11.537, 9.551], [-2.601, -14.614, 9.551], [-0.19, -6.922, 9.551], [-2.474, -9.999, 9.551], [-4.758, -13.075, 9.551], [-0.063, -2.307, 9.551], [-2.347, -5.384, 9.551], [-4.631, -8.461, 9.551], [-4.885, -17.69, 9.551], [-2.22, -0.769, 9.551], [-4.504, -3.846, 9.551], [-2.728, -19.229, 9.551], [-4.821, -15.383, 8.193], [-4.694, -10.768, 8.193], [-0.381, -13.845, 8.193], [-4.568, -6.153, 8.193], [-0.254, -9.23, 8.193], [-2.538, -12.306, 8.193], [-4.441, -1.538, 8.193], [-0.127, -4.615, 8.193], [-2.411, -7.691, 8.193], [-2.664, -16.921, 8.193], [0.0, 0.0, 8.193], [-2.284, -3.077, 8.193], [-0.507, -18.459, 8.193], [-2.601, -14.614, 7.0], [-2.474, -9.999, 7.0], [-4.758, -13.075, 7.0], [-2.347, -5.384, 7.0], [-4.631, -8.461, 7.0], [-0.317, -11.537, 7.0], [-2.22, -0.769, 7.0], [-4.504, -3.846, 7.0], [-0.19, -6.922, 7.0], [-0.444, -16.152, 7.0], [-2.728, -19.229, 7.0], [-0.063, -2.307, 7.0], [-4.885, -17.69, 7.0]]}, "structure_after_dft": {"cell_A": [[-6.598, 0.0, 0.0], [1.649, -19.998, 0.0], [0.0, 0.0, 26.259]], "symbols": ["W", "Se", "Se", "W", "Se", "Se", "W", "Se", "Se", "W", "Se", "Se", "W", "Se", "Se", "W", "Se", "Se", "W", "Se", "Se", "W", "Se", "Se", "W", "Se", "Se", "W", "Se", "Se", "W", "Se", "Se", "W", "Se", "Se", "W", "Se", "Se", "W", "Se", "Se", "Rh", "Rh", "Rh", "Rh", "Rh", "Rh", "Rh", "Rh", "Rh", "Rh", "Rh", "Rh", "Rh", "Rh", "Rh", "Rh", "Rh", "Rh", "Rh", "Rh", "Rh", "Rh", "Rh", "Rh", "Rh", "Rh", "Rh", "Rh", "Rh", "Rh", "Rh", "Rh", "Rh", "Rh", "Rh", "Rh", "Rh", "Rh", "Rh", "Rh", "Rh", "Rh", "Rh", "Rh", "Rh", "Rh", "Rh", "Rh", "Rh", "Rh", "Rh", "Rh", "Rh", "Rh", "Rh", "Rh", "Rh", "Rh", "Rh", "Rh", "Rh", "Rh", "Rh", "Rh", "Rh", "Rh", "Rh", "Rh", "Rh", "Rh", "Rh", "Rh", "Rh", "Rh", "Rh", "Rh", "Rh", "Rh"], "positions_A": [[-7.173, -35.303, 17.435], [-7.214, -33.421, 19.124], [-7.225, -33.326, 15.801], [-8.908, -32.472, 17.497], [-8.868, -30.589, 19.186], [-8.918, -30.55, 15.859], [-3.899, -35.321, 17.459], [-3.939, -33.444, 19.151], [-3.971, -33.413, 15.785], [-5.56, -32.424, 17.492], [-5.568, -30.564, 19.195], [-5.555, -30.473, 15.829], [-7.214, -29.618, 17.526], [-7.176, -27.72, 19.199], [-7.199, -27.699, 15.892], [-8.845, -26.763, 17.565], [-8.785, -24.859, 19.22], [-8.806, -24.915, 15.833], [-3.916, -29.58, 17.558], [-3.884, -27.707, 19.243], [-3.887, -27.7, 15.837], [-5.496, -26.77, 17.541], [-5.475, -24.85, 19.19], [-5.463, -24.869, 15.875], [-7.142, -23.944, 17.527], [-7.096, -22.005, 19.154], [-7.1, -22.081, 15.828], [-8.734, -21.05, 17.485], [-8.754, -19.122, 19.119], [-8.747, -19.17, 15.757], [-3.795, -23.914, 17.526], [-3.788, -21.983, 19.162], [-3.758, -22.03, 15.82], [-5.436, -21.086, 17.475], [-5.46, -19.137, 19.094], [-5.425, -19.204, 15.788], [-7.129, -18.186, 17.433], [-7.18, -16.285, 19.105], [-7.176, -16.264, 15.764], [-3.801, -18.197, 17.438], [-3.862, -16.279, 19.09], [-3.848, -16.275, 15.736], [-0.585, -18.455, 13.492], [-0.263, -13.836, 13.506], [-2.666, -16.908, 13.488], [-0.245, -9.311, 13.531], [-2.482, -12.399, 13.505], [-4.778, -15.406, 13.494], [-0.203, -4.634, 13.503], [-2.388, -7.698, 13.501], [-4.585, -10.761, 13.508], [-0.065, 0.082, 13.487], [-2.309, -2.964, 13.517], [-4.557, -6.11, 13.532], [-4.591, -1.567, 13.514], [-4.894, -17.682, 12.223], [-4.734, -13.082, 12.225], [-0.439, -16.15, 12.233], [-4.618, -8.458, 12.25], [-0.287, -11.539, 12.229], [-2.574, -14.612, 12.223], [-4.521, -3.842, 12.234], [-0.188, -6.932, 12.253], [-2.456, -10.013, 12.236], [-2.751, -19.23, 12.235], [-0.092, -2.303, 12.224], [-2.357, -5.379, 12.237], [-2.249, -0.761, 12.221], [-2.664, -16.921, 10.93], [-2.538, -12.306, 10.93], [-4.821, -15.383, 10.93], [-2.411, -7.691, 10.93], [-4.694, -10.768, 10.93], [-0.381, -13.845, 10.93], [-2.284, -3.077, 10.93], [-4.568, -6.153, 10.93], [-0.254, -9.23, 10.93], [-0.507, -18.459, 10.93], [-4.441, -1.538, 10.93], [-0.127, -4.615, 10.93], [-6.598, 0.0, 10.93], [-0.444, -16.152, 9.566], [-0.317, -11.537, 9.566], [-2.601, -14.614, 9.566], [-0.19, -6.922, 9.566], [-2.474, -9.999, 9.566], [-4.758, -13.075, 9.566], [-0.063, -2.307, 9.566], [-2.347, -5.384, 9.566], [-4.631, -8.461, 9.566], [-4.885, -17.69, 9.566], [-2.22, -0.769, 9.566], [-4.504, -3.846, 9.566], [-2.728, -19.229, 9.566], [-4.821, -15.383, 8.218], [-4.694, -10.768, 8.218], [-0.381, -13.845, 8.218], [-4.568, -6.153, 8.218], [-0.254, -9.23, 8.218], [-2.538, -12.306, 8.218], [-4.441, -1.538, 8.218], [-0.127, -4.615, 8.218], [-2.411, -7.691, 8.218], [-2.664, -16.921, 8.218], [0.0, 0.0, 8.218], [-2.284, -3.077, 8.218], [-0.507, -18.459, 8.218], [-2.601, -14.614, 7.024], [-2.474, -9.999, 7.024], [-4.758, -13.075, 7.024], [-2.347, -5.384, 7.024], [-4.631, -8.461, 7.024], [-0.317, -11.537, 7.024], [-2.22, -0.769, 7.024], [-4.504, -3.846, 7.024], [-0.19, -6.922, 7.024], [-0.444, -16.152, 7.024], [-2.728, -19.229, 7.024], [-0.063, -2.307, 7.024], [-4.885, -17.69, 7.024]]}}, {"contact_thickness": "7 planes", "contact_strains": [0.0151, -0.0143], "area_A2": 131.94, "weight": 0.5, "values": {"electron_barrier_eV": 0.951, "hole_barrier_eV": 0.799, "work_function_of_slab_underside_eV": 4.753, "vacuum_level_change_on_adding_sheet_eV": -0.357, "rigid_work_of_separation_J_per_m2": 1.324, "spacing_between_outer_planes_A": 2.28}, "largest_force_eV_per_A": 0.037, "structure_from_learned_potential": {"cell_A": [[-6.598, 0.0, 0.0], [1.649, -19.998, 0.0], [0.0, 0.0, 27.609]], "symbols": ["W", "Se", "Se", "W", "Se", "Se", "W", "Se", "Se", "W", "Se", "Se", "W", "Se", "Se", "W", "Se", "Se", "W", "Se", "Se", "W", "Se", "Se", "W", "Se", "Se", "W", "Se", "Se", "W", "Se", "Se", "W", "Se", "Se", "W", "Se", "Se", "W", "Se", "Se", "Rh", "Rh", "Rh", "Rh", "Rh", "Rh", "Rh", "Rh", "Rh", "Rh", "Rh", "Rh", "Rh", "Rh", "Rh", "Rh", "Rh", "Rh", "Rh", "Rh", "Rh", "Rh", "Rh", "Rh", "Rh", "Rh", "Rh", "Rh", "Rh", "Rh", "Rh", "Rh", "Rh", "Rh", "Rh", "Rh", "Rh", "Rh", "Rh", "Rh", "Rh", "Rh", "Rh", "Rh", "Rh", "Rh", "Rh", "Rh", "Rh", "Rh", "Rh", "Rh", "Rh", "Rh", "Rh", "Rh", "Rh", "Rh", "Rh", "Rh", "Rh", "Rh", "Rh", "Rh", "Rh", "Rh", "Rh", "Rh", "Rh", "Rh", "Rh", "Rh", "Rh", "Rh", "Rh", "Rh", "Rh", "Rh", "Rh", "Rh", "Rh", "Rh", "Rh", "Rh", "Rh", "Rh", "Rh", "Rh", "Rh", "Rh", "Rh"], "positions_A": [[-7.184, -35.306, 18.805], [-7.214, -33.426, 20.503], [-7.222, -33.344, 17.173], [-8.889, -32.457, 18.865], [-8.86, -30.584, 20.57], [-8.891, -30.536, 17.233], [-3.881, -35.322, 18.825], [-3.924, -33.438, 20.518], [-3.958, -33.409, 17.162], [-5.567, -32.436, 18.86], [-5.562, -30.574, 20.57], [-5.558, -30.483, 17.208], [-7.208, -29.607, 18.906], [-7.174, -27.716, 20.594], [-7.187, -27.693, 17.274], [-8.826, -26.757, 18.939], [-8.782, -24.848, 20.596], [-8.803, -24.906, 17.211], [-3.909, -29.595, 18.923], [-3.879, -27.712, 20.609], [-3.886, -27.692, 17.233], [-5.507, -26.762, 18.922], [-5.48, -24.845, 20.576], [-5.473, -24.874, 17.254], [-7.135, -23.927, 18.898], [-7.098, -21.994, 20.534], [-7.095, -22.065, 17.191], [-8.739, -21.065, 18.848], [-8.767, -19.131, 20.484], [-8.747, -19.171, 17.137], [-3.809, -23.921, 18.895], [-3.799, -21.986, 20.531], [-3.773, -22.041, 17.19], [-5.446, -21.07, 18.84], [-5.461, -19.133, 20.476], [-5.44, -19.184, 17.15], [-7.127, -18.193, 18.81], [-7.174, -16.283, 20.474], [-7.17, -16.272, 17.145], [-3.818, -18.186, 18.801], [-3.861, -16.281, 20.471], [-3.841, -16.272, 17.106], [-0.568, -18.471, 14.915], [-0.283, -13.832, 14.894], [-2.678, -16.922, 14.862], [-0.233, -9.283, 14.926], [-2.488, -12.364, 14.877], [-4.791, -15.402, 14.869], [-0.177, -4.623, 14.865], [-2.393, -7.699, 14.862], [-4.616, -10.773, 14.876], [-0.041, 0.042, 14.851], [-2.317, -3.017, 14.893], [-4.565, -6.132, 14.938], [-4.546, -1.557, 14.897], [-4.904, -17.687, 13.599], [-4.733, -13.082, 13.585], [-0.442, -16.153, 13.585], [-4.62, -8.453, 13.606], [-0.284, -11.538, 13.599], [-2.569, -14.617, 13.601], [-4.522, -3.848, 13.603], [-0.182, -6.937, 13.612], [-2.451, -10.014, 13.605], [-2.745, -19.229, 13.582], [-0.089, -2.299, 13.591], [-2.36, -5.372, 13.606], [-2.255, -0.761, 13.6], [-2.664, -16.921, 12.257], [-2.538, -12.306, 12.257], [-4.821, -15.383, 12.257], [-2.411, -7.691, 12.257], [-4.694, -10.768, 12.257], [-0.381, -13.845, 12.257], [-2.284, -3.077, 12.257], [-4.568, -6.153, 12.257], [-0.254, -9.23, 12.257], [-0.507, -18.459, 12.257], [-4.441, -1.538, 12.257], [-0.127, -4.615, 12.257], [-6.598, 0.0, 12.257], [-0.444, -16.152, 10.923], [-0.317, -11.537, 10.923], [-2.601, -14.614, 10.923], [-0.19, -6.922, 10.923], [-2.474, -9.999, 10.923], [-4.758, -13.075, 10.923], [-0.063, -2.307, 10.923], [-2.347, -5.384, 10.923], [-4.631, -8.461, 10.923], [-4.885, -17.69, 10.923], [-2.22, -0.769, 10.923], [-4.504, -3.846, 10.923], [-2.728, -19.229, 10.923], [-4.821, -15.383, 9.571], [-4.694, -10.768, 9.571], [-0.381, -13.845, 9.571], [-4.568, -6.153, 9.571], [-0.254, -9.23, 9.571], [-2.538, -12.306, 9.571], [-4.441, -1.538, 9.571], [-0.127, -4.615, 9.571], [-2.411, -7.691, 9.571], [-2.664, -16.921, 9.571], [0.0, 0.0, 9.571], [-2.284, -3.077, 9.571], [-0.507, -18.459, 9.571], [-2.601, -14.614, 8.216], [-2.474, -9.999, 8.216], [-4.758, -13.075, 8.216], [-2.347, -5.384, 8.216], [-4.631, -8.461, 8.216], [-0.317, -11.537, 8.216], [-2.22, -0.769, 8.216], [-4.504, -3.846, 8.216], [-0.19, -6.922, 8.216], [-0.444, -16.152, 8.216], [-2.728, -19.229, 8.216], [-0.063, -2.307, 8.216], [-4.885, -17.69, 8.216], [-0.381, -13.845, 7.0], [-0.254, -9.23, 7.0], [-2.538, -12.306, 7.0], [-0.127, -4.615, 7.0], [-2.411, -7.691, 7.0], [-4.694, -10.768, 7.0], [1.649, -19.998, 7.0], [-2.284, -3.077, 7.0], [-4.568, -6.153, 7.0], [-4.821, -15.383, 7.0], [-0.507, -18.459, 7.0], [-4.441, -1.538, 7.0], [-2.664, -16.921, 7.0]]}, "structure_after_dft": {"cell_A": [[-6.598, 0.0, 0.0], [1.649, -19.998, 0.0], [0.0, 0.0, 27.609]], "symbols": ["W", "Se", "Se", "W", "Se", "Se", "W", "Se", "Se", "W", "Se", "Se", "W", "Se", "Se", "W", "Se", "Se", "W", "Se", "Se", "W", "Se", "Se", "W", "Se", "Se", "W", "Se", "Se", "W", "Se", "Se", "W", "Se", "Se", "W", "Se", "Se", "W", "Se", "Se", "Rh", "Rh", "Rh", "Rh", "Rh", "Rh", "Rh", "Rh", "Rh", "Rh", "Rh", "Rh", "Rh", "Rh", "Rh", "Rh", "Rh", "Rh", "Rh", "Rh", "Rh", "Rh", "Rh", "Rh", "Rh", "Rh", "Rh", "Rh", "Rh", "Rh", "Rh", "Rh", "Rh", "Rh", "Rh", "Rh", "Rh", "Rh", "Rh", "Rh", "Rh", "Rh", "Rh", "Rh", "Rh", "Rh", "Rh", "Rh", "Rh", "Rh", "Rh", "Rh", "Rh", "Rh", "Rh", "Rh", "Rh", "Rh", "Rh", "Rh", "Rh", "Rh", "Rh", "Rh", "Rh", "Rh", "Rh", "Rh", "Rh", "Rh", "Rh", "Rh", "Rh", "Rh", "Rh", "Rh", "Rh", "Rh", "Rh", "Rh", "Rh", "Rh", "Rh", "Rh", "Rh", "Rh", "Rh", "Rh", "Rh", "Rh", "Rh"], "positions_A": [[-7.17, -35.304, 18.785], [-7.207, -33.42, 20.471], [-7.214, -33.338, 17.143], [-8.894, -32.469, 18.841], [-8.859, -30.584, 20.525], [-8.9, -30.548, 17.202], [-3.898, -35.314, 18.809], [-3.928, -33.436, 20.496], [-3.96, -33.414, 17.127], [-5.553, -32.43, 18.835], [-5.557, -30.563, 20.534], [-5.549, -30.479, 17.169], [-7.203, -29.615, 18.87], [-7.17, -27.716, 20.538], [-7.19, -27.698, 17.236], [-8.839, -26.759, 18.902], [-8.783, -24.854, 20.554], [-8.805, -24.912, 17.167], [-3.907, -29.579, 18.893], [-3.877, -27.706, 20.58], [-3.884, -27.694, 17.17], [-5.49, -26.767, 18.882], [-5.475, -24.847, 20.526], [-5.466, -24.868, 17.217], [-7.141, -23.934, 18.865], [-7.098, -21.997, 20.489], [-7.098, -22.068, 17.166], [-8.74, -21.045, 18.822], [-8.76, -19.123, 20.465], [-8.742, -19.158, 17.101], [-3.797, -23.913, 18.863], [-3.793, -21.981, 20.498], [-3.764, -22.028, 17.156], [-5.438, -21.073, 18.814], [-5.46, -19.133, 20.441], [-5.434, -19.184, 17.127], [-7.131, -18.179, 18.788], [-7.179, -16.28, 20.459], [-7.172, -16.262, 17.117], [-3.802, -18.194, 18.782], [-3.861, -16.279, 20.437], [-3.847, -16.27, 17.082], [-0.576, -18.456, 14.875], [-0.285, -13.854, 14.886], [-2.658, -16.902, 14.859], [-0.224, -9.277, 14.911], [-2.47, -12.36, 14.87], [-4.775, -15.404, 14.863], [-0.191, -4.621, 14.86], [-2.393, -7.699, 14.858], [-4.61, -10.778, 14.871], [-0.064, 0.053, 14.847], [-2.326, -3.008, 14.884], [-4.571, -6.131, 14.924], [-4.558, -1.541, 14.881], [-4.9, -17.686, 13.584], [-4.738, -13.09, 13.59], [-0.44, -16.153, 13.603], [-4.616, -8.457, 13.612], [-0.278, -11.531, 13.599], [-2.566, -14.601, 13.589], [-4.525, -3.849, 13.604], [-0.186, -6.935, 13.618], [-2.456, -10.02, 13.602], [-2.747, -19.223, 13.599], [-0.087, -2.3, 13.592], [-2.36, -5.377, 13.602], [-2.258, -0.771, 13.591], [-2.664, -16.921, 12.251], [-2.538, -12.306, 12.251], [-4.821, -15.383, 12.251], [-2.411, -7.691, 12.251], [-4.694, -10.768, 12.251], [-0.381, -13.845, 12.251], [-2.284, -3.077, 12.251], [-4.568, -6.153, 12.251], [-0.254, -9.23, 12.251], [-0.507, -18.459, 12.251], [-4.441, -1.538, 12.251], [-0.127, -4.615, 12.251], [-6.598, 0.0, 12.251], [-0.444, -16.152, 10.935], [-0.317, -11.537, 10.935], [-2.601, -14.614, 10.935], [-0.19, -6.922, 10.935], [-2.474, -9.999, 10.935], [-4.758, -13.075, 10.935], [-0.063, -2.307, 10.935], [-2.347, -5.384, 10.935], [-4.631, -8.461, 10.935], [-4.885, -17.69, 10.935], [-2.22, -0.769, 10.935], [-4.504, -3.846, 10.935], [-2.728, -19.229, 10.935], [-4.821, -15.383, 9.594], [-4.694, -10.768, 9.594], [-0.381, -13.845, 9.594], [-4.568, -6.153, 9.594], [-0.254, -9.23, 9.594], [-2.538, -12.306, 9.594], [-4.441, -1.538, 9.594], [-0.127, -4.615, 9.594], [-2.411, -7.691, 9.594], [-2.664, -16.921, 9.594], [0.0, 0.0, 9.594], [-2.284, -3.077, 9.594], [-0.507, -18.459, 9.594], [-2.601, -14.614, 8.239], [-2.474, -9.999, 8.239], [-4.758, -13.075, 8.239], [-2.347, -5.384, 8.239], [-4.631, -8.461, 8.239], [-0.317, -11.537, 8.239], [-2.22, -0.769, 8.239], [-4.504, -3.846, 8.239], [-0.19, -6.922, 8.239], [-0.444, -16.152, 8.239], [-2.728, -19.229, 8.239], [-0.063, -2.307, 8.239], [-4.885, -17.69, 8.239], [-0.381, -13.845, 7.033], [-0.254, -9.23, 7.033], [-2.538, -12.306, 7.033], [-0.127, -4.615, 7.033], [-2.411, -7.691, 7.033], [-4.694, -10.768, 7.033], [1.649, -19.998, 7.033], [-2.284, -3.077, 7.033], [-4.568, -6.153, 7.033], [-4.821, -15.383, 7.033], [-0.507, -18.459, 7.033], [-4.441, -1.538, 7.033], [-2.664, -16.921, 7.033]]}}], "notes_on_the_results": {"notes": ["the sheet is chemically bound, by over 1 J/m², so mixed states may lie in its gap, and the barriers only say where the free sheet's edges would lie"]}, "run_times": ["starting structure from the learned potential PET-MAD, 2 runs (120 to 133 atoms): 89 to 105 s each on 16 vCPUs (AMD EPYC).", "r²SCAN+rVV10 relaxation in our DFT code, 2 runs (120 to 133 atoms): 868 to 1,399 s each on 60 vCPUs (Intel Xeon).", "r²SCAN+rVV10 single point in our DFT code, 2 runs (120 to 133 atoms): 184 to 194 s each on 60 vCPUs (AMD EPYC, Intel Xeon).", "r²SCAN+rVV10 single points on the whole and its two parts in our DFT code (120 atoms): 170 s on 60 vCPUs (AMD EPYC).", "r²SCAN+rVV10 single points on the whole and its two parts in our DFT code (133 atoms): 480 s on 60 vCPUs (AMD EPYC).", "single point in r²SCAN+rVV10, in our DFT code, 2 runs (78 to 91 atoms): 93 to 422 s each on 16 vCPUs (AMD EPYC, Intel Xeon)."]}